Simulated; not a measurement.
{"property": "how strain changes a hop's barrier", "host": "diamond", "formula": "C", "defect": "an interstitial K", "symbol": "K_i", "method": "Plane-wave PAW DFT, in a supercell of 256 sites with one k-point away from Γ, Gaussian smearing of 0.01 eV and no symmetry, at 0 K and without vibrations, dispersion or spin–orbit coupling. The starts are the lowest form and the highest saddle of the lowest path for long-range travel that a search with elastic bands had found in r²SCAN, without strain and with an older build. r²SCAN relaxed the atoms to 0.005 eV/Å without strain, and to 0.01 at each strain of the series. The saddle, to twice those forces, came from a minimum-mode search that tested its curvature and order once but not its ends, and was mostly followed by relaxations across that mode and our own Newton steps along it. HSE06, PBEsol and DD-r²SCAN each moved the atoms again, without strain. Each method has its own lattice and elastic constants, and its cutoff's middle is 450 eV in r²SCAN, 390 eV in HSE06, 390 eV in PBEsol and 450 eV in DD-r²SCAN. DD-r²SCAN is a dielectric-dependent global hybrid on r²SCAN, whose 17.3% of exact exchange is the inverse of r²SCAN's optical permittivity. Each relaxed cell was searched for lower electronic states. A strained one starts from the unstrained structure and magnetic order, so another form may come lower under strain. Dipoles come from the stress less the perfect supercell's, averaged over the defect's own symmetry. Charged formation energies have Kumagai and Oba's correction, with r²SCAN's static permittivity and its slope in the strain. Their dipoles take the band edge's own slope, in place of the program's estimated offset. A barrier is a plain difference of energies.", "known_error": "This kind missed its check against measurements. The main methods missed five measured migration volumes, all small, by 93% of their mean size on average. Only one was in a host with a gap, germanium, where r²SCAN has the right sign but over twice the size. No saddle's anisotropy was checked. A migration volume can depend on the supercell's size, mostly in oxides and Ge. In r²SCAN a larger supercell changed 13 of 77 migration volumes by over 10% and 0.5 Å³, with a median of 19% among those. Ten of them were among the 32 in oxides, and two among the five in Ge.", "definitions": "Strain and stress are positive in tension. The conventional cell's a lies along x and its b in the plane of x and y, and tensors are listed as xx, yy, zz, yz, xz and xy. The elastic dipole is minus the formation energy's slope in the strain, with the atoms' chemical potentials fixed. The relaxation volume is that energy's slope in the pressure, where 1 Å³ is 6.24 meV/GPa. It's the crystal's change of volume at a fixed number of sites. An atom's listed neighbours are only its nearest, and may leave out bonds that are over about a tenth longer. A charged defect's values depend on where its electrons go, and have the Fermi level tied to the valence band's top unless they name the conduction band. Where a strain splits either edge, dipoles and slopes take its mean. The barrier is the saddle's energy over the lowest form's, which needn't lie beside it, and leaves out the defect's formation. The migration dipole is the saddle's less the mean over the lowest form's orientations, and a positive migration volume means that pressure raises the barrier. Under biaxial strain the crystal is a film on the named plane with a free face, and under uniaxial stress a bar along the named direction with free sides, both by linear elasticity. Slopes are for the printed orientation under each equivalent plane or direction. The series takes at each sign the one that lowers the energy most, as if the defect could turn, and does so for the form and the saddle separately, so it gives the easiest copy of this hop, which needn't be enough for long-range travel. The barrier's slopes hold only while a strain splits the lowest form's orientations by less than kT.", "notes": ["This charge needn't be the stable one at a given Fermi level.", "In HSE06 the program doubted the state or energy of the lowest form (close_contact).", "In PBEsol the program doubted the state or energy of the lowest form (close_contact).", "PBEsol has no value for the saddle, since its spin was shared out differently.", "In r²SCAN the search for lower electronic states lowered the saddle by 0.08 eV, and the values are for that lower state."], "host_crystal": {"space_group": "Fd-3m", "a_b_c_Å": {"r²SCAN": [3.56, 3.56, 3.56], "HSE06": [3.545, 3.545, 3.545], "PBEsol": [3.554, 3.554, 3.554], "DD-r²SCAN": [3.546, 3.546, 3.546]}, "volume_per_atom_Å3": {"r²SCAN": 5.64, "HSE06": 5.57, "PBEsol": 5.61, "DD-r²SCAN": 5.57}, "bulk_modulus_GPa": {"r²SCAN": 451, "HSE06": 471, "PBEsol": 451, "DD-r²SCAN": 471}, "elastic_constants_in_r²SCAN_GPa": {"C11": 1113, "C12": 120, "C44": 588}, "band_gap_eV": {"r²SCAN": 4.36, "HSE06": 5.33, "PBEsol": 4.03, "DD-r²SCAN": 5.62}, "gap_under_pressure_meV_per_GPa": {"r²SCAN": 5.1, "HSE06": 5.3, "PBEsol": 5.0, "DD-r²SCAN": 5.4}}, "lowest_form": {"charge": 1, "net_spin_μB": 0, "structure_in_r²SCAN": {"point_group_within_0.04_Å": "-3m", "in_words": "One K lies between the sites, with 2 C at 1.57 Å and 6 C at 2.15 Å. One C lies between the sites, with 3 C at 1.51 Å and 1 K at 1.57 Å. A second has the same distances. A site of C, which in the perfect crystal has 4 neighbours at a mean 1.54 Å, is empty, with 3 C at 1.69 Å from its middle. A second has the same distances.", "nearest_atoms_Å": ["C -0.91 0.91 -0.91", "K 0.00 0.00 0.00", "C 0.91 -0.91 0.91", "C -0.35 -1.50 1.50", "C -1.50 -0.35 -1.50", "C 0.35 1.50 -1.50", "C 1.50 0.35 1.50", "C -1.50 1.50 0.35", "C 1.50 -1.50 -0.35"]}, "Bader_charges_and_volumes_in_r²SCAN": "K +0.38 e and 8.4 Å³; C -0.06 e and 4.9 Å³; C -0.06 e and 4.9 Å³", "elastic_dipole_eV": {"r²SCAN": [52.6, 52.6, 52.6, -33.9, 33.9, -33.9], "HSE06": [52.0, 52.0, 52.0, -33.8, 33.8, -33.8], "PBEsol": [50.2, 50.2, 50.2, -32.6, 32.6, -32.6], "DD-r²SCAN": [53.2, 53.2, 53.2, -34.6, 34.6, -34.6]}, "relaxation_volume_Å3": {"r²SCAN": 18.7, "HSE06": 17.7, "PBEsol": 17.9, "DD-r²SCAN": 18.1}, "relaxation_volume_with_the_Fermi_level_at_the_conduction_band_Å3": {"r²SCAN": 19.5, "HSE06": 18.6, "PBEsol": 18.7, "DD-r²SCAN": 19.0}}, "saddle": {"charge": 1, "net_spin_μB": 0, "structure_in_r²SCAN": {"point_group_within_0.04_Å": "m", "in_words": "One K lies between the sites, with 2 C at 1.72 to 1.82 Å, 3 C at 2.02 to 2.04 Å and 7 C at 2.24 to 2.40 Å. One C lies between the sites, with 4 C at 1.43 to 1.66 Å and 1 K at 1.82 Å. One C lies between the sites, with 3 C at 1.50 to 1.55 Å and 1 K at 1.72 Å. A site of C, which in the perfect crystal has 4 neighbours at a mean 1.54 Å, is empty, with 3 C at 1.67 to 1.69 Å from its middle. A site of C, which in the perfect crystal has 4 neighbours at a mean 1.54 Å, is empty, with 3 C at 1.66 to 1.71 Å from its middle. The host's other largest moves are C by 0.31 Å and C by 0.31 Å. The largest moments, in μB, are -0.37 on C, 0.23 on C and 0.13 on C.", "nearest_atoms_Å": ["C 0.76 -1.12 -1.12", "K 0.27 0.12 0.12", "C -0.98 0.95 0.95", "C -0.64 -1.32 -1.32", "C -1.49 1.48 -0.35", "C -1.50 -0.35 1.48", "C 0.31 1.55 1.55", "C 0.64 -2.23 -2.23", "C 1.44 0.33 -1.55", "C 1.44 -1.55 0.33", "C 2.21 1.31 -0.45", "C 2.21 -0.45 1.31", "C 1.27 0.49 2.27", "C 1.27 2.27 0.49"]}, "Bader_charges_and_volumes_in_r²SCAN": "K +0.49 e and 8.3 Å³; C -0.09 e and 5.1 Å³; C -0.07 e and 5.1 Å³", "elastic_dipole_eV": {"r²SCAN": [68.2, 52.7, 52.7, 26.7, -36.7, -36.7], "HSE06": [68.2, 52.5, 52.5, 26.5, -37.5, -37.5], "DD-r²SCAN": [69.5, 53.9, 53.9, 27.4, -38.0, -38.0]}, "relaxation_volume_Å3": {"r²SCAN": 20.6, "HSE06": 19.6, "DD-r²SCAN": 20.1}, "relaxation_volume_with_the_Fermi_level_at_the_conduction_band_Å3": {"r²SCAN": 21.4, "HSE06": 20.5, "DD-r²SCAN": 21.0}}, "hop": {"largest_moves_between_its_ends": "C by (0.5, 0.1, 0.7) Å", "barrier_eV": {"r²SCAN": 2.39, "HSE06": 2.59, "DD-r²SCAN": 2.54}, "migration_dipole_eV": {"r²SCAN": [15.6, 0.1, 0.1, 26.7, -36.7, -36.7], "HSE06": [16.2, 0.4, 0.4, 26.5, -37.5, -37.5], "DD-r²SCAN": [16.4, 0.8, 0.8, 27.4, -38.0, -38.0]}, "migration_volume_Å3": {"r²SCAN": 1.9, "HSE06": 1.9, "DD-r²SCAN": 2.0}, "slopes_of_the_barrier": {"meV_per_%_of_biaxial_strain": {"(0 0 1), (0 1 0)": {"r²SCAN": -157, "HSE06": -165, "DD-r²SCAN": -170}, "(1 0 0)": {"r²SCAN": 31, "HSE06": 31, "DD-r²SCAN": 21}}, "meV_per_%_of_strain_under_uniaxial_stress": {"[1 1 0], [1 0 1]": {"r²SCAN": 294, "HSE06": 297, "DD-r²SCAN": 300}, "[1 -1 0], [1 0 -1]": {"r²SCAN": -449, "HSE06": -460, "DD-r²SCAN": -468}, "[0 1 1]": {"r²SCAN": -256, "HSE06": -253, "DD-r²SCAN": -266}, "[0 1 -1]": {"r²SCAN": 286, "HSE06": 283, "DD-r²SCAN": 287}}}, "classical_rates_with_an_assumed_prefactor_of_1e13_per_s": {"at_400_°C": {"log10_of_hops_per_s": {"r²SCAN": -4.9, "HSE06": -6.4, "DD-r²SCAN": -6.0}, "factor_at_1_GPa_of_pressure": {"r²SCAN": 0.82, "HSE06": 0.81, "DD-r²SCAN": 0.8}, "range_of_the_methods_in_decades": 1.5}, "at_1000_°C": {"log10_of_hops_per_s": {"r²SCAN": 3.5, "HSE06": 2.8, "DD-r²SCAN": 3.0}, "factor_at_1_GPa_of_pressure": {"r²SCAN": 0.9, "HSE06": 0.9, "DD-r²SCAN": 0.89}, "range_of_the_methods_in_decades": 0.8}}}, "agreement_of_the_methods": "Each of the defect's volumes and slopes has 3 to 4 methods. Of the 11 that aren't close to zero, they agree on every sign, and their range is a median 5% of the largest size.", "series_in_r²SCAN": {"hydrostatic_pressure": {"volume_change_%": [-1.5, 0.0, 1.5], "pressure_GPa": [6.97, 0.0, -6.56], "lowest_form": {"mean_distance_from_K_to_its_2_nearest_C_Å": [1.564, 1.571, 1.578]}, "saddle": {"mean_distance_from_K_to_its_2_nearest_C_Å": [1.76, 1.769, 1.78]}, "barrier_eV": [2.467, 2.387, 2.309]}, "biaxial_strain_on_(0 0 1)_unless_another_is_named": {"strain_%": [-2.0, -1.0, 0.0, 1.0, 2.0], "stress_GPa": [-26.07, -12.54, 0.0, 11.62, 22.38], "volume_change_per_unit_strain": 1.78, "lowest_form": {"mean_distance_from_K_to_its_2_nearest_C_Å": [1.555, 1.563, 1.571, 1.58, 1.588]}, "saddle": {"plane": ["(1 0 0)", "(1 0 0)", null, "(0 0 1)", "(0 0 1)"], "mean_distance_from_K_to_its_2_nearest_C_Å": [1.727, 1.749, 1.769, 1.777, 1.785]}, "barrier_eV": [2.298, 2.35, 2.387, 2.233, 2.084]}, "uniaxial_stress_along_[1 1 0]_unless_another_is_named": {"strain_%": [-1.0, 0.0, 1.0], "stress_GPa": [-12.3, 0.0, 11.54], "volume_change_per_unit_strain": 0.88, "lowest_form": {"direction": ["[1 1 0]", null, "[1 -1 0]"], "mean_distance_from_K_to_its_2_nearest_C_Å": [1.57, 1.571, 1.578]}, "saddle": {"direction": ["[1 1 0]", null, "[1 -1 0]"], "mean_distance_from_K_to_its_2_nearest_C_Å": [1.765, 1.769, 1.772]}, "barrier_eV": [2.431, 2.387, 2.279]}}, "run_times": ["r²SCAN relaxation and search for lower states of the perfect supercell, in the DFT code (256 atoms): 114 s on 8 vCPUs (AMD EPYC).", "r²SCAN relaxation and search for lower states, in the DFT code (257 atoms): 230 s on 8 vCPUs (Intel Xeon).", "r²SCAN relaxations and searches for lower states under strain of the perfect supercell, in the DFT code, 5 runs (256 atoms): 117 to 235 s each on 8 vCPUs (AMD EPYC).", "r²SCAN relaxations and searches for lower states under strain, in the DFT code (257 atoms): 984 s on 8 vCPUs (Intel Xeon).", "r²SCAN saddle search and search for lower states, in the DFT code (257 atoms): 1,343 s on 8 vCPUs (AMD EPYC).", "r²SCAN saddle searches and searches for lower states under strain, in the DFT code (257 atoms): 2,494 s on 8 vCPUs (AMD EPYC).", "HSE06 relaxation and search for lower states of the perfect supercell, in the DFT code (256 atoms): 571 s on 8 vCPUs (AMD EPYC).", "HSE06 relaxation and search for lower states, in the DFT code (257 atoms): 23 s on one H200.", "HSE06 saddle search and search for lower states, in the DFT code (257 atoms): 30 s on one H200.", "PBEsol relaxation and search for lower states of the perfect supercell, in the DFT code (256 atoms): 39 s on 8 vCPUs (AMD EPYC).", "PBEsol relaxation and search for lower states, in the DFT code (257 atoms): 65 s on 8 vCPUs (AMD EPYC).", "PBEsol saddle search and search for lower states, in the DFT code (257 atoms): 297 s on 8 vCPUs (AMD EPYC).", "DD-r²SCAN relaxation and search for lower states of the perfect supercell, in the DFT code (256 atoms): 37 s on one H200.", "DD-r²SCAN relaxation and search for lower states, in the DFT code (257 atoms): 30 s on one H200.", "DD-r²SCAN saddle search and search for lower states, in the DFT code (257 atoms): 48 s on one H200."]}